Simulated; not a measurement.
{"formula": "AgPbAsTe3", "space_group": "P2_1/m", "property": "electric field gradients and quadrupole couplings", "method": {"name": "r²SCAN+rVV10", "program": "dft", "known_error": "In our tests on 74 crystals, 83 quadrupole couplings of various elements lay typically 10% from the measured ones, and within 25% four times in five, though small ones can be far off."}, "notes": ["The gradients are for atoms at rest. Vzz is the tensor's principal value of largest size. A coupling is the size of eQVzz/h, for the isotope's tabulated quadrupole moment Q (Stone, IAEA, INDC(NDS)-0833, 2021). A site's number counts its element's sites in the structure's order.", "Spin–orbit coupling is left out, which can move the gradients at and beside Pb and Te. In our tests it moved some heavy elements' by next to nothing, and Bi's in Bi₂Se₃ by over half.", "We haven't compared a gradient at Pb with measurement, so the known error doesn't cover it.", "The remaining notes are on the crystal's structure and ground state.", "r²SCAN+rVV10 puts Cu's and Ag's filled d levels too high, so such a compound's gap is typically 0.6 to 1.1 eV too narrow, and can close.", "With spin–orbit coupling a gap in r²SCAN+rVV10 is usually too narrow, so it needn't be nearer the real one than the gap without."], "structure": {"cell": {"a": 8.576, "b": 4.234, "c": 9.721, "beta": 102.76}, "sites": [["Ag", "2e", 0.0677, 0.25, 0.0915], ["Pb", "2e", 0.206, 0.25, 0.7823], ["As", "2e", 0.6783, 0.25, 0.6194], ["Te", "2e", 0.1052, 0.25, 0.385], ["Te", "2e", 0.5608, 0.25, 0.342], ["Te", "2e", 0.7244, 0.25, 0.9714]], "relaxed_in": "r²SCAN+rVV10", "starting_structure": "a calculated one from the Alexandria database"}, "values": {"sites": {"Ag": {"Vzz_1e21_V_per_m2": -2.18, "asymmetry": 0.56}, "Pb": {"Vzz_1e21_V_per_m2": 18.5, "asymmetry": 0.1}, "As": {"Vzz_1e21_V_per_m2": -4.34, "asymmetry": 0.6, "Vzz_axis": "towards a neighbouring Te", "isotope": "75As", "quadrupole_coupling_size_MHz": 32.7, "highest_NQR_line_MHz": 17.3}, "Te1": {"Vzz_1e21_V_per_m2": -28.4, "asymmetry": 0.62}, "Te2": {"Vzz_1e21_V_per_m2": 28.5, "asymmetry": 0.11}, "Te3": {"Vzz_1e21_V_per_m2": 6.11, "asymmetry": 0.43}}}, "ground_state": {"method": "r²SCAN+rVV10", "program": "dft", "energy_above_hull_meV_per_atom": 44, "magnetic_order": "none"}, "notes_on_the_results": {"notes": ["By Löwdin's projections, As's p orbital along the axis of Vzz holds 1.02 electrons, and the two across it 0.99 each on average. These counts move charge from anions to cations, so they compare only between sites with like neighbours, and to about 0.03 electron. In our tests an imbalance of under 0.2 electron followed the gradient poorly."]}, "run_times": {"this_property": ["r²SCAN+rVV10 single point with electric field gradients (12 atoms, 120 k-points): 14 s on 16 vCPUs (Intel Xeon).", "r²SCAN+rVV10 single point (12 atoms, 120 k-points): 34 s on 16 vCPUs (Intel Xeon).", "Together these used 13 vCPU-minutes."]}}